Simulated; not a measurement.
{"formula": "Sr2MgWO6", "space_group": "Fm-3m", "property": "electronic permittivity and Born charges", "method": {"name": "HSE06 perturbation theory, with the ions held, on the structure from r²SCAN", "program": "dft", "known_error": "In our tests of HSE06 on 19 crystals without moments, the electronic permittivity was typically 2% from the measured one, and at worst 35% too low."}, "notes": ["The indices and the reflectance, at normal incidence, hold well below the gap and above the vibrations, and the polarisability is by Clausius and Mossotti's relation.", "Tensors have x along a and y in the plane of a and b, and a Born tensor is that of the atom at its site's listed position, with a row for each direction of the field.", "The values leave out spin–orbit coupling.", "The remaining notes are on the crystal's structure and ground state.", "A real form can lie above another if it is made at high pressure or temperature. DFT can also misrank two forms, as r²SCAN puts rutile above anatase, and hcp Co above bcc.", "In a wide-gap oxide of Ti, V, Nb, Ta, Mo or W, the gap in r²SCAN is typically 0 to 15% below the measured edge of absorption, by our tests."], "caution": "Some of these results are doubtful; see the notes after them.", "structure": {"cell": {"a": 7.911}, "sites": [["Sr", "8c", 0.25, 0.25, 0.25], ["Mg", "4a", 0, 0, 0], ["W", "4b", 0.5, 0.5, 0.5], ["O", "24e", 0.2581, 0, 0]], "relaxed_in": "r²SCAN", "starting_structure": "a calculated one from the Materials Project"}, "values": {"electronic_permittivity": 3.87, "refractive_index": 1.97, "principal_refractive_indices": [1.968, 1.968, 1.968], "birefringence": 0.0, "reflectance_below_the_gap": 0.106, "electronic_polarisability_Å3_per_formula_unit": 14.5, "electronic_permittivity_tensor": [[3.87, 0, 0], [0, 3.87, 0], [0, 0, 3.87]], "born_charges_e": [{"site": "Sr", "mean": 2.57}, {"site": "Mg", "mean": 2.76}, {"site": "W", "mean": 6.76}, {"site": "O", "mean": -2.44, "tensor": [[-3.73, 0, 0], [0, -1.8, 0], [0, 0, -1.8]]}]}, "ground_state": {"method": "r²SCAN", "program": "dft", "energy_above_hull_meV_per_atom": 6, "magnetic_order": "none"}, "notes_on_the_results": {"notes": ["The structure's stability wasn't tested in HSE06. In r²SCAN a vibration at Γ is imaginary, at 113i cm⁻¹.", "The remaining notes are on the crystal's structure and ground state.", "The crystal lies 6 meV per atom above another structure of this formula, one from the Materials Project in space group I4/m."]}, "run_times": {"this_property": ["HSE06 single point (10 atoms, 3×3×3 k-mesh): 7 s on 16 vCPUs (AMD EPYC).", "HSE06 DFPT permittivity and Born charges with their ground state (10 atoms, 3×3×3 k-mesh, 4×4×4 k-mesh for the field's response in a reduced basis, 8×8×8 k-mesh for the sum of the electric susceptibility, 3×3×3 k-mesh for the exact exchange in that response): 3.4 min on 16 vCPUs (AMD EPYC).", "Together these used 55 vCPU-minutes."]}}